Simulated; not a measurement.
{"formula": "BaCdOSe", "space_group": "P6_3mc", "property": "band gap under pressure", "method": {"name": "r²SCAN+rVV10, from cells of slightly less and more volume with the shape and atoms relaxed, at 0 K", "program": "dft", "known_error": "In our tests of r²SCAN on nine mostly stiff crystals without moments, the gap's dE/d ln V was on average 1.0 eV from the measured one and its dE/dP 7 meV per GPa, though a soft crystal's error per GPa can be many times that."}, "notes": ["The remaining notes are on the crystal's structure and ground state.", "The gap of an oxide of Zn, Cd, In or tetravalent Sn in r²SCAN+rVV10 is often half the real one."], "values": {"gap_slope_with_pressure_meV_per_GPa": 48.7, "gap_slope_with_log_volume_eV": -2.55, "least_direct_gap_slope_with_log_volume_eV": -2.55, "hydrostatic_bulk_modulus_GPa": 52.3}, "structure": {"cell": {"a": 4.292, "c": 12.529}, "sites": [["Ba", "2b", "1/3", "2/3", 0], ["Cd", "2a", 0, 0, 0.2236], ["O", "2a", 0, 0, 0.0545], ["Se", "2b", "1/3", "2/3", 0.3032]], "relaxed_in": "r²SCAN+rVV10", "starting_structure": "a calculated one from the Open Quantum Materials Database"}, "ground_state": {"method": "r²SCAN+rVV10", "program": "dft", "energy_above_hull_meV_per_atom": 0, "band_gap_eV": 2.11, "magnetic_order": "none"}, "notes_on_the_results": {"notes": ["With 2% less and more volume (steps of 0.02 in ln V), and the shape and atoms relaxed, the pressure changes by +1.09 and −1.00 GPa, which is a bulk modulus of 52.3 GPa. Each 1% of volume changes a by 0.22% and c by 0.56%.", "The r²SCAN+rVV10 gap changes by +50 meV when squeezed and by −51 meV when stretched, so dE/d ln V is −2.55 eV and dE/dP is 48.7 meV per GPa.", "The gap stays direct, so the least direct gap has nearly the same slope."]}, "run_times": {"this_property": ["r²SCAN+rVV10 relaxation in a fixed cell, 5 runs (8 atoms, 243 k-points): from 7 s (2 steps) to 20 s (4 steps) on 16 vCPUs, summing to 49 s.", "r²SCAN+rVV10 single point with band energies, 3 runs (8 atoms, 54 k-points, bands at 40 k-points): 24 to 27 s each on 4 vCPUs (Intel Xeon), summing to 78 s.", "Together these used 18 vCPU-minutes."]}}